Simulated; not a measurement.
{"formula": "RuZn5", "space_group": "Cmmm", "property": "Bader charges", "method": {"name": "r²SCAN, with Bader's analysis of the density", "program": "our DFT code", "known_error": "In our tests on over 100 crystals, our DFT code's and VASP's mean charges of an element differed by 0.01 e in the median, and by about 0.3 e at most, in perchlorates, where our DFT code's match a calculation with all the electrons."}, "notes": ["Sites are numbered by element in the order of the structure's list, and are given only where an element's atoms differ by 0.05 e or more.", "A Bader charge is not an oxidation state: in a salt it's usually smaller, and in an alloy it also counts how the atoms share the space.", "Our own script averages the atoms' charges, and gives any maximum of the density on a bond between two like atoms of a non-metal or metalloid to those atoms.", "Electrons between the atoms, as in an electride, count as an atom's unless the density has a maximum there.", "The remaining notes are on the crystal's structure and ground state.", "r²SCAN can give a metal moments that are too large, or that the real one lacks, and can choose the wrong order."], "caution": "The crystal's structure or ground state is in some doubt; see the notes after the results.", "values": {"mean_charges_e": {"Ru": -0.52, "Zn": 0.1}, "charges_of_unlike_sites_e": {"Zn1": 0.22, "Zn2": 0.12, "Zn3": 0.03}, "mean_basin_volumes_Å3": {"Ru": 17.5, "Zn": 12.9}}, "structure": {"cell": {"a": 3.736, "b": 11.796, "c": 3.722}, "sites": [["Ru", "2a", 0, 0, 0], ["Zn", "2c", 0.5, 0, 0.5], ["Zn", "4i", 0, 0.3353, 0], ["Zn", "4j", 0, 0.1666, 0.5]], "relaxed_in": "r²SCAN", "starting_structure": "a calculated one from the Alexandria database"}, "ground_state": {"method": "r²SCAN", "program": "our DFT code", "energy_above_hull_meV_per_atom": 66, "magnetic_order": "antiferromagnetic", "kind_of_order_is_decided_in_this_method": false}, "notes_on_the_results": {"notes": ["The remaining notes are on the crystal's structure and ground state.", "Another structure of this formula, one from Alexandria in space group Immm, lies 38 meV per atom below the crystal.", "The magnetic order is undecided, since the lowest states are too close to rank with confidence.", "The ground state leaves out spin–orbit coupling, which is strong on Ru, and can change or remove the moments, and with them the order and any gap."]}, "run_times": {"this_property": ["Our DFT code, r²SCAN single point with Bader charges (12 atoms, 540 k-points, spin-polarised): 34 s on 16 vCPUs (Intel Xeon)."]}}